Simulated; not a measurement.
{"formula": "Sc2ZrNi2", "space_group": "P4/mbm", "property": "plasma frequency and Fermi velocity", "method": {"name": "r²SCAN", "program": "The DFT code and BoltzTraP2 26.3.1", "known_error": "In our tests on 28 metals, its plasma frequencies missed the measured ones by 13% in the median and were mostly too high, most of all in the magnets Fe and FeSn, at 1.7 and 2.6 times the measured."}, "notes": ["BoltzTraP2 interpolated the bands from 1864 irreducible k-points. The sums over the Fermi surface are at 300 K, without spin–orbit coupling. The plasma frequency is Drude's, unscreened. All electrons are taken to have one mean free path λ, which isn't calculated. Correlations that make electrons heavier are left out."], "caution": "The crystal's structure or ground state is in some doubt; see the notes after the results.", "values": {"plasma_frequency_eV": 3.02, "rms_fermi_velocity_1e5_m_per_s": 2.88, "resistivity_times_mean_free_path_1e-16_ohm_m2": 17.0, "lowest_plasma_frequency_eV": 2.98, "highest_plasma_frequency_eV": 3.05, "resistivity_times_mean_free_path_along_best_axis_1e-16_ohm_m2": 16.5, "resistivity_times_mean_free_path_along_worst_axis_1e-16_ohm_m2": 17.2}, "structure": {"cell": {"a": 6.485, "c": 4.272}, "sites": [["Sc", "4g", 0.1707, 0.6707, 0], ["Zr", "2b", 0, 0, 0.5], ["Ni", "4h", 0.3727, 0.8727, 0.5]], "relaxed_in": "r²SCAN", "starting_structure": "a calculated one from the Alexandria database"}, "ground_state": {"method": "r²SCAN", "program": "dft", "energy_above_hull_meV_per_atom": 73, "magnetic_order": "none"}, "notes_on_the_results": {"notes": ["The plasma frequency is 3.05 eV in the ab plane and 2.98 along c, with a root mean square of 3.02. On their own k-mesh, these sums have 0.76 states per eV and atom at the Fermi level.", "The resistivity times λ is 17.2 × 10⁻¹⁶ Ω m² in the ab plane and 16.5 along c, with a harmonic mean of 17.0.", "The remaining notes are on the crystal's structure and ground state.", "The crystal's relaxation moved far from the starting structure."]}, "run_times": {"this_property": ["r²SCAN single point with band energies (10 atoms, 250 k-points, bands at 54 k-points): 14 s on 4 vCPUs (AMD EPYC).", "r²SCAN single point with band energies, 9 runs (10 atoms, 250 k-points): from 7 s (bands at 120 k-points) to 34 s (bands at 320 k-points) on 16 vCPUs, summing to 2.5 min.", "BoltzTraP2, band interpolation and Boltzmann transport, 5 runs (10 atoms): from 4 s (7 bands, 54 irreducible k-points) to 23 s (8 bands, 1,864 irreducible k-points) on 4 vCPUs, summing to 43 s.", "Together these used 44 vCPU-minutes."]}}